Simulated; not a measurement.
{"formula": "UB4", "space_group": "P4/mbm", "property": "relaxed structure and ground state", "method": {"name": "revPBE+D3", "program": "dft", "in_general": "The crystal is relaxed with density functional theory in a plane-wave PAW code, using revPBE+D3, with spin. That is revPBE, a GGA functional, with the D3(BJ) correction for dispersion forces. DFT starts from a learned potential's guess (PET-MAD or PET-OMat) where that lies near the starting structure, and from the starting structure too where the guess goes far. A few collinear magnetic orders are tried wherever a moment survives, and the relaxation keeps the starting symmetry unless such an order lowers it. All this is at 0 K, for perfectly ordered crystals, without zero-point energy, spin–orbit coupling or a Hubbard U.", "caveats": ["Spin–orbit coupling, which is left out, splits the 5f bands of uranium, and DFT can miss strong correlation in them, so the real states at the Fermi level may be quite different."]}, "notes": ["Uranium has no stable isotope, so this crystal is radioactive."], "values": {"volume_Å3_per_atom": 9.4, "density_g_per_cm3": 9.94, "formation_energy_eV_per_atom": -0.529, "band_gap_eV": 0.0, "magnetic_order": "none"}, "structure": {"cell": {"a": 6.941, "c": 3.903}, "sites": [["U", "4g", 0.1894, 0.6894, 0], ["B", "4e", 0, 0, 0.2001], ["B", "4h", 0.4134, 0.9134, 0.5], ["B", "8j", 0.0392, 0.1796, 0.5]], "relaxed_in": "revPBE+D3", "starting_structure": "a measured one from the Crystallography Open Database", "before_relaxation": {"space_group": "P4/mbm", "cell": {"a": 7.08, "c": 3.978}, "sites": [["U", "4g", 0.19, 0.69, 0], ["B", "4e", 0, 0, 0.213], ["B", "4h", 0.414, 0.914, 0.5], ["B", "8j", 0.042, 0.174, 0.5]]}}, "measured": ["Measured at an unlisted temperature: a = 7.080 Å and c = 3.978 Å (Blum and Bertaut, Acta Crystallographica, 1954; COD 1008113). The relaxed volume is 5.7% smaller. In the measured cell, the relaxed fractional coordinates put every atom within 0.06 Å of its measured place."], "notes_on_the_results": {"notes": ["Relaxed UB₄: space group P4/mbm, 20 atoms in the primitive cell, 9.40 Å³ per atom, 9.94 g/cm³", "Neighbours: U has 18 B at 2.64 to 2.94 Å and 5 U (4 at 3.57 and 1 at 3.72 Å). B1 has 5 B (1 at 1.56 and 4 at 1.73 Å) and 4 U at 2.64 Å. B2 has 3 B (2 at 1.66 and 1 at 1.70 Å) and 6 U (4 at 2.83 and 2 at 2.94 Å). B3 has 5 B (1 at 1.66, 2 at 1.73 and 2 at 1.80 Å) and 4 U (2 at 2.67 and 2 at 2.71 Å).", "Formation energy: −0.529 eV per atom, from α-U (space group Cmcm) and α-rhombohedral B (space group R-3m).", "Magnetism: no moments. No lower state came from starting with parallel or opposed spins. The first, coarse run had moments, which died in the relaxation.", "Band gap (revPBE+D3): none, so it is a metal. The density of states at the Fermi level, averaged over about 0.1 eV, is 0.66 per eV per atom. Spin–orbit coupling, which is left out, splits the 5f bands of uranium, and DFT can miss strong correlation in them, so the real states at the Fermi level may be quite different."]}, "run_times": {"this_calculation": ["revPBE+D3 single point, 8 runs (20 atoms): from 7 s (225 k-points, light settings) to 5.3 min (225 k-points, spin-polarised, light settings) on 4 vCPUs (Intel Xeon), summing to 10 min.", "revPBE+D3 single point, 3 runs (40 atoms, 96 k-points, spin-polarised, light settings): 17 to 25 s each on 16 vCPUs, summing to 63 s.", "revPBE+D3 relaxation, 2 runs (20 atoms, 192 k-points, spin-polarised, 6 steps): 33 to 40 s each on 16 vCPUs (AMD EPYC).", "revPBE+D3 single point with band energies (20 atoms, 224 k-points, bands at 138 k-points): 8 s on 16 vCPUs (Intel Xeon).", "s-dftd3, D3 dispersion energies at several volumes (20 atoms): 1 s on 4 vCPUs (AMD EPYC).", "Together these used 80 vCPU-minutes."]}}